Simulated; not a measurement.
{"formula": "Li2PtH6", "space_group": "Fm-3m", "property": "Seebeck coefficient against doping and temperature", "of": {"carriers": "holes"}, "method": {"name": "Boltzmann equation at a constant relaxation time, on HSE06's bands with spin–orbit coupling, as our own script fitted them to its levels and r²SCAN's", "program": "The DFT code and BoltzTraP2 26.3.1", "known_error": "In our only tests with gaps over 1 eV in r²SCAN, on three oxides and TiCoSb, whose gaps reach 2.2 eV, it fell short of all 14 measured coefficients, typically by a third."}, "notes": ["BoltzTraP2 interpolated the bands from 182 k-points that symmetry leaves distinct, and misses further points near the edges by about 1 meV.", "Each mass is that of one parabolic band with as many holes and the same conductivity or Seebeck coefficient.", "While one sign of carrier conducts, the coefficient depends on how the relaxation time changes with energy, and not on its length. The second set of values has scattering in proportion to the density of states, which in doped crystals missed measurements by more, nearly always falling short, and sometimes had the wrong sign.", "Doping only moves the Fermi level in the static crystal's bands, which is crude at 10²¹ per cm³. Phonon drag and polarons are left out, and whether the crystal can be so doped or so heated isn't calculated.", "The remaining notes are on the crystal's structure and ground state.", "The gap in r²SCAN is typically 20 to 30% too narrow, by our tests."], "caution": "Some of these results are doubtful; see the notes after them.", "structure": {"cell": {"a": 6.692}, "sites": [["Li", "8c", 0.25, 0.25, 0.25], ["Pt", "4a", 0, 0, 0], ["H", "24e", 0.2436, 0, 0]], "relaxed_in": "r²SCAN", "starting_structure": "a calculated one from the Materials Project"}, "values": {"net_doping_per_cm3": [1e+18, 1e+19, 1e+20, 1e+21], "seebeck_coefficient_microvolt_per_K": {"300 K": [707, 509, 317, 146], "600 K": [790, 592, 394, 199], "900 K": [823, 625, 426, 228]}, "seebeck_coefficient_with_scattering_by_density_of_states_microvolt_per_K": {"300 K": [604, 407, 221, 111], "600 K": [748, 551, 356, 185], "900 K": [811, 613, 416, 228]}, "conductivity_over_relaxation_time_1e18_per_ohm_m_s": {"300 K": [0.031, 0.31, 3.1, 29], "600 K": [0.028, 0.28, 2.8, 27], "900 K": [0.027, 0.27, 2.6, 26]}, "fermi_level_below_the_valence_band_top_eV": {"300 K": [-0.14, -0.08, -0.02, 0.06], "600 K": [-0.34, -0.22, -0.1, 0.03], "900 K": [-0.56, -0.38, -0.2, -0.01]}, "conductivity_mass_in_electron_masses": {"300 K": [0.9, 0.9, 0.91, 0.97], "600 K": [1.0, 1.0, 1.0, 1.0], "900 K": [1.1, 1.1, 1.1, 1.1]}, "seebeck_mass_in_electron_masses": {"300 K": [5.2, 5.3, 5.4, 5.8], "600 K": [5.0, 5.0, 5.0, 4.8], "900 K": [4.3, 4.3, 4.3, 4.1]}, "highest_power_factor_over_relaxation_time_1e10_W_per_m_K2_s": {"300 K": 62, "600 K": 110, "900 K": 130}, "doping_at_that_power_factor_per_cm3": {"300 K": 9e+20, "600 K": 1e+21, "900 K": 1e+21}, "seebeck_coefficient_at_that_power_factor_microvolt_per_K": {"300 K": 151, "600 K": 199, "900 K": 228}, "gap_of_these_bands_eV": 3.87}, "ground_state": {"method": "r²SCAN", "program": "dft", "energy_above_hull_meV_per_atom": 0, "magnetic_order": "none"}, "notes_on_the_results": {"notes": ["The bands are r²SCAN's, corrected by a fit to HSE06's own levels at 56 k-points. Near the edges the fit misses a point that is left out of it by about 1 meV, on average.", "The bands have a gap of 3.87 eV, against a gap of 3.28 eV in r²SCAN with spin–orbit coupling.", "Within 0.3 eV of their top, the valence bands have maxima at L (4 valleys). Valleys with a barrier of under 15 meV between them count as one.", "The highest power factor is sought among the dopings of 10¹⁷ to 10²¹ per cm³ that give the coefficient the carriers' own sign, and leave the Fermi level within 0.5 eV of the gap. At 600 and 900 K it is still rising at one of those limits."]}, "run_times": {"this_property": ["r²SCAN+SOC single point with band energies, 4 runs (9 atoms, 5×5×5 k-mesh): from 4 s (bands at 6 k-points) to 9 s (bands at 29 k-points) on 4 vCPUs (AMD EPYC), summing to 24 s.", "r²SCAN+SOC single point with band energies, 2 runs (9 atoms, 5×5×5 k-mesh): 5 s (bands at 58 k-points) and 7 s (bands at 107 k-points) on 16 vCPUs (AMD EPYC).", "Gaussian-process model of a hybrid's correction to the bands, 3 runs: 1 s each on 4 vCPUs (AMD EPYC), summing to 3 s.", "HSE06+SOC single point with band energies, 2 runs (9 atoms, 4×4×4 k-mesh, light settings): 18 s (bands at 20 k-points) and 20 s (bands at 28 k-points) on 16 vCPUs (AMD EPYC).", "BoltzTraP2, band interpolation and Boltzmann transport (9 atoms, 4 bands, 182 irreducible k-points): 5 s on 4 vCPUs (AMD EPYC).", "BoltzTraP2, band interpolation and search for valleys (9 atoms, 4 bands, 182 irreducible k-points): 3 s on 4 vCPUs (AMD EPYC).", "Together these used 16 vCPU-minutes."]}}